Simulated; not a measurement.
{"formula": "AgNbO3", "space_group": "Pbcm", "property": "Bader charges", "method": {"name": "r²SCAN, with Bader's analysis of the density", "program": "our DFT code", "known_error": "In our tests on over 100 crystals, our DFT code's and VASP's mean charges of an element differed by 0.01 e in the median, and by about 0.3 e at most, in perchlorates, where our DFT code's match a calculation with all the electrons."}, "notes": ["A Bader charge is not an oxidation state: in a salt it's usually smaller, and in an alloy it also counts how the atoms share the space.", "Our own script averages the atoms' charges, and gives any maximum of the density on a bond between two like atoms of a non-metal or metalloid to those atoms.", "The remaining notes are on the crystal's structure and ground state.", "A real form can lie above another if it is made at high pressure or temperature. DFT can also misrank two forms, as r²SCAN puts rutile above anatase, and hcp Co above bcc.", "r²SCAN puts Cu's and Ag's filled d levels too high, so such a compound's gap is typically 0.8 to 1.5 eV too narrow, and can close."], "values": {"mean_charges_e": {"Ag": 0.72, "Nb": 2.87, "O": -1.2}, "mean_basin_volumes_Å3": {"Ag": 16.5, "Nb": 9.0, "O": 11.9}}, "structure": {"cell": {"a": 5.575, "b": 5.639, "c": 15.578}, "sites": [["Ag", "4c", 0.2415, 0.25, 0], ["Ag", "4d", 0.2376, 0.2201, 0.25], ["Nb", "8e", 0.2565, 0.7183, 0.125], ["O", "4c", 0.8088, 0.25, 0], ["O", "4d", 0.3053, 0.7715, 0.25], ["O", "8e", 0.0414, 0.0339, 0.6398], ["O", "8e", 0.461, 0.0413, 0.1102]], "relaxed_in": "r²SCAN", "starting_structure": "a calculated one from the Materials Project"}, "ground_state": {"method": "r²SCAN", "program": "our DFT code", "energy_above_hull_meV_per_atom": 15, "magnetic_order": "none"}, "notes_on_the_results": {"notes": ["The remaining notes are on the crystal's structure and ground state.", "The crystal's relaxation began in space group Pmc2_1 with 40 atoms in the primitive cell, and ended within 0.03 Å of the higher symmetry of space group Pbcm.", "The crystal lies 15 meV per atom above another structure of this formula, one built by analogy in space group C2/m."]}, "run_times": {"this_property": ["Our DFT code, r²SCAN single point with Bader charges (40 atoms, 100 k-points): 40 s on 16 vCPUs (AMD EPYC)."]}}